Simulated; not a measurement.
{"formula": "Ca2Pt6Ge3", "space_group": "P-62m", "property": "optical response and colour of a metal", "method": {"name": "r²SCAN", "program": "dft", "known_error": "In our tests on 21 metals, its reflectance near 633 nm missed the measured one by 4 percentage points in the median, but by 19 to 28 in copper, TiN and AuAl₂, and in an earlier test by 38 in VN."}, "notes": ["The spectrum is that of independent particles, without local fields or spin–orbit coupling. The free electrons' damping isn't calculated, but taken as 0.1 eV. The transitions between bands are smeared by 0.1 eV, and their lifetimes, which would smooth peaks and dips, are left out.", "A reflectance is a flat surface's at normal incidence, and the colour is that of its mirror reflection in daylight. They and ε are means over polarisations. The film is free-standing and has that mean ε, and the sunlight is AM1.5G. The sphere is far smaller than the wavelength, and a value for a range is a mean over photon energy. The dip is the lowest clear local minimum from 390 to 750 nm, and its place is only rough.", "The lowest plasmon is taken as the first energy at which ε₁ rises through zero with an ε₂ under 2, or under 5 if that zero is sharp. The strongest peak of energy loss can lie far higher. Over 8 eV ε₁ often grazes zero, so the plasmon can be many eV wide, and another zero could have counted. Its energy hasn't been tested against measurement."], "values": {"unscreened_plasma_energy_of_free_electrons_eV": 3.39, "least_unscreened_plasma_energy_over_polarisations_eV": 3.05, "polarisation_of_plasmon_and_onset": "along c", "lowest_plasmon_eV": 12.91, "interband_onset_eV": null, "reflectance_percent": {"450 nm": 50, "550 nm": 48, "633 nm": 50, "650 nm": 52}, "permittivity_at_633_nm": {"ε1": -0.07, "ε2": 16}, "dip_in_reflectance": {"wavelength_nm": 580, "reflectance_percent": 46}, "interband_ε2": {"0.5 eV": 51, "0.75 eV": 44, "1 eV": 33, "1.25 eV": 20, "1.5 eV": 19, "2 eV": 15, "3 eV": 14, "5 eV": 6.1}, "plasmonic_quality_−ε1/ε2_at_633_nm": 0.0, "colour_CIELAB": {"L*": 75, "a*": 1, "b*": -3, "C*": 3}, "sunlight_absorbed_by_an_opaque_piece_percent": 44, "daylight_through_a_10_nm_film_percent": 27, "width_of_hyperbolic_range_eV": 0.0, "absorption_of_a_small_sphere_in_water_um2_per_um3": {"400 to 700 nm": 15, "700 to 1350 nm": 6.3}, "mean_interband_ε2_from_800_to_2500_nm": 33}, "structure": {"cell": {"a": 7.401, "c": 4.255}, "sites": [["Ca", "2c", "1/3", "2/3", 0], ["Pt", "3f", 0.2146, 0, 0], ["Pt", "3g", 0.7046, 0, 0.5], ["Ge", "3g", 0.379, 0, 0.5]], "relaxed_in": "r²SCAN", "starting_structure": "a calculated one from the Alexandria database"}, "ground_state": {"method": "r²SCAN", "program": "dft", "energy_above_hull_meV_per_atom": 55, "magnetic_order": "none"}, "notes_on_the_results": {"notes": ["The free electrons' plasma energy is 3.39 eV (3.1 across c and 4.0 along c). The plasmon is given for light polarised along c, where the crystal conducts best. That polarisation's ε₁ first rises through zero at 1.32 eV, but with an ε₂ of 15 that is too damped to count as a plasmon. The lowest zero that is sharp, or has little loss, is the plasmon at 12.91 eV.", "For light polarised along c, the ε₂ of the transitions between bands is already over 1 at 0.3 eV, the lowest energy that is looked at, so no onset is given. A clear window, in which it stays under 1 just above the plasmon, is looked for only where the plasmon lies under 5 eV.", "At 633 nm, by axis, ε is 0.92 + 15i across c and −2.0 + 18i along c. Depending on the polarisation, it reflects 48% across c and 54% along c, a contrast of 6 points.", "The absorption of a small sphere of it in water has no strong, clear peak between 0.5 and 5 eV, but rises to 63 μm² per μm³ by 5 eV. The sphere's plasmon needs ε₁ near −3.5 and a small ε₂.", "From 2.64 eV to 3.15 eV, ε₁ is negative for one polarisation and positive for another, and that is the widest of several such stretches. But to count as hyperbolic it has to be larger in size than ε₂ in both, and no such range is 0.05 eV wide. Within that stretch it comes nearest at 3.08 eV, where ε is 0.97 + 15i across c and −6.4 + 14i along c."]}, "run_times": {"this_property": ["r²SCAN single point with independent-particle optics (11 atoms, 360 k-points, 186 bands, k·p interpolation between the k-points): 3.1 min on 4 vCPUs (Intel Xeon)."]}}